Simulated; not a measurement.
{"step": "Ni(dmap)2* → Ni(dmap)* + dmap*", "covered_by": "CH3*, 6 in the cell, or 3.9 a nm²", "abbreviations": {"dmap": "1-dimethylamino-2-propoxide, C5H12NO"}, "face": "NiSi(111)", "about": "Part of a network of reactions for the thermal atomic layer deposition of NiSi on itself. The slab was cut from the crystal at rev-vdW-DF2's lattice (a = 5.156, b = 3.364, c = 5.600 Å), and is 8.2 Å thick, with its lowest 57% of atoms held and Ni and Si outermost. In rev-vdW-DF2 it had the lowest surface energy, by only 1 to 3%, of 39 endings of 9 low-index faces that aren't polar, each in its smallest cell, at chemical potentials midway between those of the film's equilibria with its two neighbouring solids. In rev-vdW-DF2's tests of this slab with Cl, CO and an adatom, a finer k-mesh than the energies' moved an energy of adsorption by up to 0.01 eV (0.8%), a wider cell (where the site was the same) by 0.009 eV (0.7%), and more held layers by 0.03 eV (2.3%), where the percentages are of those energies' mean size.", "method": "Plane-wave PAW DFT in our DFT code. rev-vdW-DF2 made the structures and vibrations, from starts that learned potentials proposed, and r²SCAN+rVV10, optB88-vdW and RPBE are single points on those structures. optB88-vdW is close kin to rev-vdW-DF2, so their agreement shows little. RPBE has no dispersion, so it binds large fragments too weakly, to the slab and to each other. A star marks what is adsorbed. Energies are electronic, with no zero-point energy unless they say so. PET-MAD ran with D3 dispersion. The slab is Ni56Si64, with its lowest 68 atoms held, in a cell of 1.54 nm² by 27.5 Å, with a dipole correction. Its k-mesh is 2×2 shifted for structures and 3×3 shifted for energies, which are extrapolated from a Gaussian smearing of 0.2 eV. Each energy had a search for lower electronic states. rev-vdW-DF2's also tested for a magnet, and the other methods have spin only where it found one. In a bond or a structure the slab's atoms are marked (s) and the layer's (l), and z is from the slab's highest atom under the layer alone. Atoms count as bonded within 1.22 times the sum of their covalent radii plus 0.1 Å, and hollows of different stacking aren't told apart. Wavenumbers are with the slab held still, so by the reduced mass the stretch of a bond to one of its atoms is too low, by up to about half where that atom is much the lighter. The layer is held still too, so the stretch of a heavy atom's bond to one of its light atoms can be several times too low. The layer's copies are spectators, and whatever the equation names is added to them. Every structure has that same count, which stay whole on the slab but are arranged anew, and its energy is taken against the layer alone, as its own search arranged it, which needn't be the lowest way. What is added can squeeze the spectators into the rest of a small cell, which can cost more than on a wide face at this coverage. Only a metal atom that is added, bare or in a complex, may bond to spectators, and not if one of its ligands is their like. Any other bond to one counts as another species, and so as another step. Whether such a layer would form, or last at a process's temperature, isn't tested here. Each reactant and product is at its lowest found, in a cell of its own with the whole layer. But Ni(dmap)2* was sought by landing the free molecule, so a lower form may lie behind a barrier. A path may pass through such a form, and the values still count from the given one.", "the_layer_alone_in_rev-vdW-DF2": {"copies_by_their_bonds": {"C to 1 Si": 6}}, "search": "The learned potential PET-MAD began 32 scans, tried tops in 144 further arrangements of the spectators, and refined the lowest. A further search put DFT's top on the clean face among the spectators. Another search began from a low pose of Ni(dmap)2* that DFT had relaxed, and DFT also tried pulling that apart. DFT tried only the lowest few paths, and a lower one may exist. Moves between sites, of the spectators too, are taken to be faster than the step.", "known_errors": ["Against 15 barriers of small molecules on Ru, Rh, Ir and NiAl, derived from measurements (three are those of functionals that match molecular beams, one of them RPBE), the mean absolute error was 0.41 eV (46% of the mean size) in rev-vdW-DF2, 0.50 (55%) in r²SCAN+rVV10, 0.35 (39%) in optB88-vdW and 0.16 (18%) in RPBE. On average rev-vdW-DF2 put the 7 from the gas 0.56 eV (77%) too low, the 5 splittings on the surface 0.29 eV (31%) too low and the 3 recombinations 0.28 eV (22%) too high. In rev-vdW-DF2, 29 differences between them of over 0.2 eV (0.87 on average) were 58% off, and 86% had the right sign. So rev-vdW-DF2 missed our pass mark (0.2 eV and 25%, with differences under 50% off and 85% right in sign). RPBE met it. Trends between faces are barely tested. No measured case had a halogen, a precursor or a large ligand, or was on Mo or a silicide.", "In all 26 whole reactions that were checked against tabulated enthalpies (of metal halides, carbonyls and RuO₄), all four methods put the way from the gaseous precursor to the film too far uphill, by a mean 1.6 to 1.9 eV a molecule (47% to 57% of the mean size). Their spread doesn't show this error, and how it's shared among the steps is unknown.", "That check is of clean faces. Among spectators only two values were checked, water's binding among O on Ru and CO's barrier to burning among O on Rh (with 0.44 of a layer, against the measured 0.5), and the mean absolute error was 0.18 eV (20% of the mean size) in rev-vdW-DF2, 0.33 (37%) in r²SCAN+rVV10, 0.18 (21%) in optB88-vdW and 0.27 (30%) in RPBE. These are too few for a pass.", "A lower arrangement may exist. A fragment that is no step's reactant has seldom had such a start.", "Of 161 random states and tops on covered faces, a search twice as long from another seed found one lower by over 0.1 eV for 29 (18%), by 1.12 eV at most, and only a higher one for 25. It found one for 1 of the 2 that had none.", "In 14 random cases with no spin in the narrower cells, VASP's r²SCAN+rVV10 gave the saddles' heights over their two ends within 0.008 eV of this program's on average (1.0% of their mean size), and 0.04 eV at worst."], "outcome": "The top is a saddle that was converged on DFT's forces, with a negative curvature along its mode. DFT relaxations from its two sides gave the structures before and after it. Those could stop at 0.05 eV/Å, so either may be a shelf and no true minimum. The Ni–O distance is already 2.22 Å in the minimum before this saddle, as such a bond is stretched in the reactant too.", "top_above_the_reactants_eV": {"covered": {"rev-vdW-DF2": 0.38, "r²SCAN+rVV10": 0.53, "optB88-vdW": 0.31, "RPBE": 0.19, "range": "0.34 eV, 96% of their mean size (0.22 eV without RPBE)"}, "clean": {"rev-vdW-DF2": 0.27, "r²SCAN+rVV10": 0.39, "optB88-vdW": 0.23, "RPBE": 0.17}}, "top_above_the_free_molecule_eV": {"covered": {"rev-vdW-DF2": -2.26, "r²SCAN+rVV10": -2.33, "optB88-vdW": -2.55, "RPBE": 0.14, "range": "2.69 eV, 148% of their mean size (0.29 eV without RPBE)", "signs": "differ, but only by RPBE's"}, "clean": {"rev-vdW-DF2": -4.44, "r²SCAN+rVV10": -4.68, "optB88-vdW": -4.63, "RPBE": -2.55}}, "rise_of_the_top_from_the_clean_face_eV": {"rev-vdW-DF2": 2.18, "r²SCAN+rVV10": 2.36, "optB88-vdW": 2.08, "RPBE": 2.7, "range": "0.62 eV, 27% of their mean size (0.28 eV without RPBE)", "signs": "agree"}, "entrance": "PET-MAD pressed the molecule through the layer onto the slab and lifted it off in several ways, and DFT relaxed only the highest point of the lowest one or two, with the height of its centre held and springs that keep its bonds from stretching far, which can raise it. A point whose layer then moved by over 0.8 Å is passed over, so the easiest way in may be lower. It lay 4.3 Å from the slab, and at -0.18 eV against the free molecule in rev-vdW-DF2. So no clear barrier over the gas was seen, but the potential may hide one further in. The layer moved by up to 0.3 Å in that relaxation, so a point further in may lie higher.", "rates": {"about": "By transition-state theory, at kT/h over the highest in free energy of the top and the two sides, with no tunnelling, diffusion or count of equivalent paths. Where two fragments meet, a constant is per site, and is to be multiplied by both coverages. The adsorbate's atoms vibrate harmonically on a rigid slab, with imaginary modes and those under 50 cm⁻¹ raised to that, which understates the entropy of what is loosely bound. They leave out the layer's own vibrations and the entropy of its arrangements. The products apart have no energy here, so no rise to them is counted.", "°C": [200, 300, 400], "forward": {"rev-vdW-DF2_zero_point_change_to_the_top_eV": -0.02, "rev-vdW-DF2_prefactor_over_the_top_at_300_°C_per_s": "8.6e+12", "log10_rate_constant_per_s": {"rev-vdW-DF2": [9.1, 9.8, 10.3], "r²SCAN+rVV10": [7.5, 8.5, 9.2], "optB88-vdW": [9.8, 10.4, 10.8], "RPBE": [11.2, 11.5, 11.7], "range": [3.7, 3.0, 2.5], "range_without_RPBE": [2.3, 1.9, 1.6]}}, "from_the_gas": {"about": "Of an ideal gas that is trapped at every collision, and then either leaves or takes this step, on 15 sites a nm². It assumes a free way to where the path begins, which may be a ready hole in the layer, so the real chance may be orders of magnitude lower.", "collisions_per_site_and_s_at_10_Pa": [5000.0, 4500.0, 4200.0], "log10_chance_per_collision_if_the_way_in_is_free": {"rev-vdW-DF2": [0.0, 0.0, 0.0], "r²SCAN+rVV10": [0.0, 0.0, 0.0], "optB88-vdW": [0.0, 0.0, 0.0], "RPBE": [-7.1, -6.7, -6.4], "range": [7.1, 6.7, 6.4], "range_without_RPBE": [0.0, 0.0, 0.0]}}}, "in_rev-vdW-DF2": {"apart": {"Ni(dmap)2*": "Ni to 2 Ni and 3 Si; O to 1 Si (×2)"}, "along_the_path": {"before": {"eV_against_the_top_on_the_structures_mesh": -0.38, "parting_Ni1–O8_Å": 2.22, "bonded": "Ni to 2 Ni and 3 Si; O to 1 Si (×2)"}, "top": {"eV_against_the_top_on_the_structures_mesh": 0.0, "parting_Ni1–O8_Å": 2.85, "bonded": "Ni to 2 Si; O to 1 Si (×2)"}, "after": {"eV_against_the_top_on_the_structures_mesh": -0.92, "parting_Ni1–O8_Å": 4.2, "bonded": "Ni to 1 Ni and 3 Si; O to 1 Si (×2)"}}, "at_the_top": {"bonds_to_the_slab_Å": {"Ni1–Si(s)": [2.14, 2.2], "O8–Si(s)": [1.69], "O27–Si(s)": [1.68]}, "own_bonds_Å": {"C2–C6": 1.52, "C6–O8": 1.44, "C6–C9": 1.53, "C9–N12": 1.46, "N12–C13": 1.46, "N12–C17": 1.46, "C21–C25": 1.52, "C25–O27": 1.43, "C25–C28": 1.54, "Ni1–N31": 2.04, "C28–N31": 1.5, "N31–C32": 1.48, "N31–C36": 1.48}, "bader_charge_e": -1.79, "bader_charges_e": {"Ni1": -0.2, "C2": 0.02, "C6": 0.48, "O8": -1.34, "C9": 0.35, "N12": -0.95, "C13": 0.34, "C17": 0.32, "C21": 0.03, "C25": 0.5, "O27": -1.33, "C28": 0.28, "N31": -0.94, "C32": 0.3, "C36": 0.29}, "work_function_eV": {"the_layer_alone": 4.24, "with_it": 3.34}, "wavenumbers_cm-1": "77i 46 59 70 77 85 88 103 108 128 135 143 156 163 175 201 213 223 237 243 250 253 270 271 298 308 316 323 334 397 406 427 443 453 466 496 507 596 636 828 829 868 868 890 892 923 947 976 1002 1029 1033 1035 1044 1075 1078 1085 1089 1104 1108 1138 1148 1164 1185 1219 1248 1258 1267 1287 1297 1317 1325 1345 1346 1357 1359 1386 1387 1401 1407 1421 1423 1425 1427 1428 1429 1430 1433 1437 1438 1440 1446 1452 1454 2774 2783 2803 2833 2856 2861 2882 2887 2925 2938 2961 2965 2970 2975 2989 2999 3007 3008 3010 3013 3017 3024 3059 3064", "to_the_nearest_spectators_Å": ["H38–H(l) 1.91", "O27–H(l) 2.31", "H34–H(l) 2.35"], "structure_Å": "Ni1 0.00 0.00 1.20; C2 2.88 2.00 2.93; H3 3.53 2.71 3.46; H4 2.46 2.51 2.04; H5 2.04 1.73 3.59; C6 3.65 0.77 2.50; H7 4.54 1.08 1.92; O8 2.82 -0.05 1.65; C9 4.08 -0.06 3.71; H10 4.44 0.64 4.51; H11 3.19 -0.56 4.11; N12 5.09 -1.08 3.43; C13 5.09 -2.10 4.48; H14 4.11 -2.59 4.53; H15 5.32 -1.67 5.48; H16 5.85 -2.86 4.25; C17 6.41 -0.50 3.27; H18 6.75 0.03 4.20; H19 6.42 0.22 2.44; H20 7.14 -1.29 3.03; C21 -1.90 -3.86 3.49; H22 -1.77 -4.86 3.04; H23 -1.09 -3.70 4.22; H24 -2.86 -3.85 4.03; C25 -1.90 -2.81 2.39; H26 -0.96 -2.87 1.80; O27 -3.00 -3.09 1.53; C28 -2.06 -1.36 2.90; H29 -2.54 -1.37 3.90; H30 -2.72 -0.83 2.20; N31 -0.79 -0.57 2.99; C32 0.21 -1.25 3.84; H33 -0.21 -1.45 4.85; H34 0.52 -2.20 3.38; H35 1.09 -0.61 3.93; C36 -1.13 0.73 3.62; H37 -0.24 1.37 3.64; H38 -1.90 1.22 3.02; H39 -1.50 0.58 4.65; Si(s) 0.28 1.51 -0.37; Si(s) -0.30 -1.32 -0.46; Si(s) 3.05 -0.34 0.00; Si(s) -2.82 -3.50 -0.10; H(l) -3.10 2.54 2.33; H(l) -5.25 -3.40 2.00; H(l) 1.15 -4.06 2.09"}}, "doubts": ["Some of these results are doubtful; see the notes after them."], "notes_on_the_results": {"doubts": ["Ni(dmap)2* is 1.58 eV higher in rev-vdW-DF2 in the lowest pose found with no bond past the usual limit.", "In rev-vdW-DF2 1 of 6 starts of Ni(dmap)2* on the clean face didn't stay as they were. The lowest of those became Ni(dmap)* + dmap*, 0.53 eV above the given state, which may be short-lived."]}, "run_times": ["a search for a fragment's layers with the learned potential PET-MAD (200 atoms): 7,613 s on 16 vCPUs (AMD EPYC).", "anneals by molecular dynamics, and relaxations with a learned potential, and not DFT (144 atoms): 77 s on one shared H100.", "relaxations with a learned potential, and not DFT (144 atoms): 1 s on one shared H100.", "rev-vdW-DF2 relaxation of a slab in our DFT code, 4 runs (144 atoms): 240 to 628 s each on 16 vCPUs (AMD EPYC, Intel Xeon).", "rev-vdW-DF2 single point on a slab in our DFT code, with a search for lower electronic states, 3 runs (144 to 183 atoms): 77 to 857 s each on 16 vCPUs (AMD EPYC, Intel Xeon).", "a search for a fragment's poses with the learned potential PET-MAD (159 atoms): 4,550 s on 16 vCPUs (Intel Xeon).", "a search for a step's saddles with the learned potential PET-MAD, 4 runs (159 to 183 atoms): 3,584 to 6,242 s each on 16 vCPUs (AMD EPYC, Intel Xeon).", "a search for a fragment's poses among spectators with the learned potential PET-MAD (183 atoms): 2,977 s on 16 vCPUs (Intel Xeon).", "rev-vdW-DF2 search for a saddle and its ends in our DFT code, with the learned potential PET-MAD choosing the steps, 3 runs (183 atoms): 1,333 to 13,055 s each on 16 vCPUs (AMD EPYC).", "a run of our DFT code that needed more memory (144 atoms): 935 s on 16 vCPUs (Intel Xeon).", "rev-vdW-DF2 single point on a slab in our DFT code, with a search for lower electronic states (144 atoms): 274 s on 32 vCPUs (AMD EPYC).", "r²SCAN+rVV10 single point on a slab in our DFT code, with a search for lower electronic states, 2 runs (144 to 183 atoms): 590 to 1,450 s each on 16 vCPUs (Intel Xeon).", "optB88-vdW single point on a slab in our DFT code, with a search for lower electronic states, 2 runs (144 to 183 atoms): 151 to 161 s each on 16 vCPUs (Intel Xeon).", "RPBE single point on a slab in our DFT code, with a search for lower electronic states, 2 runs (144 to 183 atoms): 83 to 171 s each on 16 vCPUs (AMD EPYC, Intel Xeon).", "rev-vdW-DF2 force constants of an adsorbate by finite differences in our DFT code, 7 runs (183 atoms): 865 to 1,463 s each on 16 vCPUs (AMD EPYC, Intel Xeon)."]}